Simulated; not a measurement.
{"formula": "CaTiO3", "space_group": "Pnma", "property": "point defect", "of": {"defect": "O vacancy", "site": ["O", "4c", 0.481, 0.25, 0.5768]}, "method": {"name": "DD-RSH-CAM supercell at one k-point, with the atoms held where r²SCAN left them after a search in PBEsol, and corrected for its size", "program": "VASP 6.6.1, with our DFT code for the band gap and the permittivities, and pydefect 0.10.1 for the correction", "known_error": "Seven anion vacancies' levels were 0.2 eV from measured ones on average."}, "notes": ["A shallow level's depth isn't the hybrid's own, since the model takes its mass and permittivity from the study in r²SCAN.", "The remaining notes are on the crystal's structure and ground state.", "The gap in r²SCAN is typically 20 to 30% too narrow, by our tests."], "caution": "Some of these results are doubtful; see the notes after them.", "values": {"host_band_gap_eV": 4.94, "stable_charges": [2, 1, 0], "further_charges_may_be_stable": true, "transition_levels": [{"charges": "+2/+1", "above_valence_band_eV": 4.94, "below_conduction_band_eV": 0.0, "kind": "shallow donor"}, {"charges": "+1/0", "above_valence_band_eV": 4.94, "below_conduction_band_eV": 0.0, "kind": "shallow donor"}]}, "structure": {"cell": {"a": 5.451, "b": 7.624, "c": 5.362}, "sites": [["Ca", "4c", 0.042, 0.25, 0.4913], ["Ti", "4a", 0, 0, 0], ["O", "4c", 0.481, 0.25, 0.5768], ["O", "8d", 0.21, 0.5403, 0.7094]], "relaxed_in": "r²SCAN", "starting_structure": "a measured one from the Crystallography Open Database"}, "ground_state": {"method": "r²SCAN", "program": "our DFT code", "energy_above_hull_meV_per_atom": 0, "magnetic_order": "none"}, "notes_on_the_results": {"notes": ["By its imaginary polar vibration the perfect crystal would distort at 0 K, and these numbers are for the undistorted form.", "Charges from +2 to 0 were calculated, in a supercell of 80 atoms whose images lie 10.7 Å apart. There, at one mean-value k-point, away from Γ, VASP relaxed six defect structures with PBEsol, and then, with r²SCAN, the best at each charge that the defect held. A relaxation stops, often at its first step in the second functional, once it is predicted to gain under 4 meV more in the first or 8 meV in the second, and that gain is counted. One that runs out of steps may have up to 50 meV left. The size correction (after Kumagai and Oba) uses a static permittivity taken as over 200. In our DFT code's perturbation theory with r²SCAN a polar vibration is imaginary, at 34i cm⁻¹, so the crystal has no static permittivity of its own, and that vibration is taken as real and very soft. Of two sites it is on the one that is lowest at a charge of +2, by 0.01 eV in PBEsol. Its other charges were started only there, and on another site its levels may differ.", "VASP then ran DD-RSH-CAM on two of the defect's structures and on the perfect cell, with the atoms held. Those are the states that were stable in r²SCAN or might become so, and the hybrid hasn't tested any other charge. The valence-band top is the perfect cell's highest level, moved by r²SCAN's step from its k-point to the true top, and the gap of 4.9 eV is DD-RSH-CAM's by our DFT code. DD-RSH-CAM's share of exact exchange falls from 100% at short range to 18% at long range, which is the inverse of the crystal's electronic permittivity, and is half way between at 0.3 Å. Where a band edge is made of d levels whose shell isn't full, DD-RSH-CAM's gap can be far too wide: by 1 to 3 eV in the monoxides from MnO to NiO (Liu et al., 2020, J. Phys.: Condens. Matter 32, 015502). In our tests it is 0.7 eV too wide in TiO₂, whose shell is empty, and in LiCoO₂, whose cobalt has no moment, it is 6.5 eV where HSE06 gives 4.2.", "As the Fermi level rises through the gap, the defect's charge goes from +2 to +1, then 0. (+2/+1) is shallow: no deeper state of its electron was found, and a hydrogen-like model with a calculated band mass of 0.87 free-electron masses binds it by under 0.01 eV. (+1/0) is shallow: no deeper state of its electron was found, and a hydrogen-like model with a calculated band mass of 0.87 free-electron masses binds it by under 0.01 eV. No negative state was found to be stable in the gap.", "Counting from the valence-band top, the study from r²SCAN's energies, in HSE06's gap of 3.9 eV, has (+2/+1) shallow, under 0.01 eV from the conduction-band bottom by a hydrogen-like model; (+1/0) shallow, under 0.01 eV from the conduction-band bottom by a hydrogen-like model.", "At a charge of +2, its 2 nearest Ti (at first 1.95 Å away) move about 0.2 Å outwards, and its nearest Ca (at first 2.34 Å away) moves about 0.1 Å outwards.", "In DD-RSH-CAM some of the charge is in a band at a charge of +1, so that state is left out.", "At a charge of +2, DD-RSH-CAM leaves a force of 0.9 eV/Å, net of any in the perfect cell, on an atom, so that state might gain up to some tenths of an eV by relaxing.", "No run was made at a negative charge, since the search stops where PBEsol shows no level of the defect's own for more electrons, so such a state isn't ruled out.", "These further numbers aren't settled. A state at a charge of +1 isn't counted, since some of the charge is in a band. If it is counted, then by DD-RSH-CAM's own states, at +2 and +1, (+2/+1) lies 0.19 eV below the conduction-band bottom. The energy of so spread an electron depends on the cell. At its one k-point, the perfect crystal's lowest empty level lies 0.19 eV above the conduction-band bottom, and the electron gains up to 0.33 eV by exchange with itself."]}, "run_times": {"this_property": ["Our DFT code, r²SCAN DFPT permittivity and Born charges with their ground state (20 atoms, 72 k-points, further k-points of its own for the field's response): 24 s on 16 vCPUs (AMD EPYC).", "Our DFT code, RPA@r²SCAN dielectric matrix at one q-point with its ground state (20 atoms, 2 k-points, 930 empty bands, 150 eV screening cutoff): 15 s on 16 vCPUs (AMD EPYC).", "Our DFT code, DD-RSH-CAM single point (20 atoms, 54 k-points): 69 s on 16 vCPUs (AMD EPYC).", "Our DFT code, DD-RSH-CAM's screened stand-in single point with band energies (20 atoms, 54 k-points, bands at 3 k-points): 89 s on 16 vCPUs (AMD EPYC).", "Our DFT code, r²SCAN single point (20 atoms, 36 k-points): 8 s on 4 vCPUs (AMD EPYC).", "Our DFT code, HSE06 single point with band energies (20 atoms, 54 k-points, bands at 3 k-points): 67 s on 16 vCPUs (AMD EPYC).", "Our DFT code, r²SCAN single point with band energies (20 atoms, 96 k-points, bands at 4 k-points): 17 s on 4 vCPUs (AMD EPYC).", "Our DFT code, r²SCAN DFPT Γ-point phonons, permittivity and Born charges with their ground state (20 atoms, 72 k-points, further k-points of its own for the field's response): 75 s on 16 vCPUs (AMD EPYC).", "Our DFT code, r²SCAN DFPT Γ-point phonons with their ground state (20 atoms, 280 k-points): 2.1 min on 16 vCPUs (AMD EPYC).", "pydefect, finite-size charge corrections, 10 runs: 2 to 3 s each on 4 vCPUs (AMD EPYC), summing to 24 s.", "Its runs, timed or not, include those on the perfect crystal, and the semilocal search for the defect's structures."]}}